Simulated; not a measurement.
{"formula": "BaSrIr2", "space_group": "Amm2", "property": "Mössbauer parameters", "of": {"nucleus": "193Ir"}, "method": {"name": "r²SCAN", "program": "dft", "known_error": "These runs use's own PAW data, which differ from the ground state's."}, "notes": ["Spin–orbit coupling is left out, which can move the gradients at and beside Ir. In our tests it moved some heavy elements' by next to nothing, and Bi's in Bi₂Se₃ by over half.", "Where the asymmetry is near 1, the signs and Vzz's axis say little."], "values": {"sites": {"Ir1": {"isomer_shift_mm_per_s": 2.7, "quadrupole_splitting_mm_per_s": -0.67, "Vzz_1e21_V_per_m2": -3.82, "asymmetry": 0.94, "Vzz_axis": "along a"}, "Ir2": {"isomer_shift_mm_per_s": 2.52, "quadrupole_splitting_mm_per_s": -1.64, "Vzz_1e21_V_per_m2": -9.48, "asymmetry": 0.89, "Vzz_axis": "along c"}}, "mean_isomer_shift_mm_per_s": 2.61}, "structure": {"cell": {"a": 4.562, "b": 4.89, "c": 10.582}, "sites": [["Ba", "2a", 0, 0, 0], ["Sr", "2b", 0.5, 0, 0.2925], ["Ir", "2a", 0, 0, 0.6891], ["Ir", "2b", 0.5, 0, 0.6167]], "relaxed_in": "r²SCAN", "starting_structure": "a calculated one from the Alexandria database"}, "ground_state": {"method": "r²SCAN", "program": "dft", "energy_above_hull_meV_per_atom": 36, "magnetic_order": "none"}, "notes_on_the_results": {"notes": ["The parameters are for atoms at rest. Velocities are for the γ ray of 73 keV. The splitting has the sign of eQVzz, for the ground level's tabulated quadrupole moment Q of +751 mb (Stone, IAEA, INDC(NDS)-0833, 2021). A site's number counts its element's sites in the structure's order.", "By Löwdin's projections in the DFT code, Ir1's d orbitals hold 8.02 electrons, and dxy + dx²−y² − (dxz + dyz)/2 − dz² is +0.52, with z along the axis of Vzz; Ir2's d orbitals hold 8.04 electrons, and dxy + dx²−y² − (dxz + dyz)/2 − dz² is −0.33, with z along the axis of Vzz. These counts move charge from anions to cations, so they compare only between sites with like neighbours, and to about 0.03 electron. A positive imbalance makes Vzz more positive, but uneven p orbitals, which aren't counted, often outweigh it.", "The isomer shift is against Ir metal, from the density at the nucleus by a straight line that is fitted to the measured shifts of 7 sites. So few sites make the known error itself unsure, and five of them are complex ions, which we calculated in salts of our own choice."]}, "run_times": {"this_property": ["r²SCAN single point with electric field gradients (4 atoms, 8,704 k-points): 3.7 min on 4 vCPUs (Intel Xeon).", "r²SCAN single point with electric field gradients on a coarser k-mesh as a check (4 atoms, 3,360 k-points): 3.0 min on 4 vCPUs (Intel Xeon).", "r²SCAN single point (4 atoms, 2,000 k-points): 56 s on 4 vCPUs (AMD EPYC).", "Together these used 30 vCPU-minutes."]}}